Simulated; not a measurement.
{"formula": "NaUBr6", "space_group": "C2/c", "property": "magnetic ordering temperature, exchange couplings and magnons", "method": {"name": "r²SCAN+rVV10 fit to collinear orders' energies, with a classical Monte Carlo", "program": "The DFT code and UppASD 6.0.2", "known_error": "Our tests had too few crystals with such spins to give its error."}, "notes": ["The couplings are from the energies of collinear orders, with the relaxed crystal held. 15 runs were made, in cells of up to 32 atoms. The k-meshes have 12 to 24 points.", "The Curie–Weiss temperature is much rougher than an ordering temperature, and can have the wrong sign where couplings compete.", "With the same couplings, quantum spins S would have mean-field and Curie–Weiss temperatures (S + 1)/S times as large as these classical ones.", "The remaining notes are on the crystal's structure and ground state.", "A partly filled 5f shell has several states in r²SCAN, and a calculation can end in one that is up to 0.1 eV per atom above the lowest, with another gap and another ranking of the magnetic orders.", "The ground state's moments on uranium are the spins alone, without the orbital moments that spin–orbit coupling brings. The real moments on uranium, and their order, may be quite different, or they may vanish.", "r²SCAN puts the filled 5f levels of uranium too high and the empty ones too low, so the real gap may be much wider than r²SCAN's, as it was by 1.5 to 2 eV in our tests of three dioxides.", "With spin–orbit coupling a gap in r²SCAN+rVV10 is usually too narrow, so it needn't be nearer the real one than the gap without.", "r²SCAN+rVV10 can choose the wrong magnetic order, or give one to a crystal that really has none."], "caution": "Some of these results are doubtful; see the notes after them.", "structure": {"cell": {"a": 7.055, "b": 12.137, "c": 12.81, "beta": 100.75}, "sites": [["Na", "4e", 0, 0.0825, 0.25], ["U", "4e", 0, 0.417, 0.25], ["Br", "8f", 0.1186, 0.2627, 0.1254], ["Br", "8f", 0.1113, 0.4245, 0.6282], ["Br", "8f", 0.1484, 0.0855, 0.6237]], "relaxed_in": "r²SCAN+rVV10", "starting_structure": "a guess, made by putting other elements into another crystal's structure, and relaxing or resizing it with learned potentials"}, "values": {"neel_temperature_K": null}, "ground_state": {"method": "r²SCAN+rVV10", "program": "dft", "energy_above_hull_meV_per_atom": 0, "magnetic_order": "antiferromagnetic"}, "notes_on_the_results": {"notes": ["Because of the f moments of U, none of the figures below is given as a value.", "They are fitted to E = −Σ J e·e over pairs of unit vectors, so a positive J favours parallel spins. There are 6 couplings, out to 8.8 Å, which take in those of longer bonds. The fit misses the energies by 0.00 meV per spin, where those energies span 0.53 meV per spin. The spins are U 1.0 μB, by the orders' net moments. Spin–orbit coupling is left out, and the functional describes the f moments of U badly, so what follows may be far from the truth.", "The chief couplings in meV, each with the first atom's number of such neighbours and how their spins lie: U–U −0.02 (2 at 6.71 Å, opposed), −0.01 (4 at 7.02 Å, parallel), −0.02 (2 at 7.05 Å, parallel), −0.15 (2 at 7.84 Å, opposed), −0.05 (2 at 8.83 Å, opposed), −0.05 (2 at 8.85 Å, opposed).", "All of one atom's couplings add up to: U +0.46 meV. In such a sum each counts as positive where it favours this order. In the model, parallel spins lie 0.53 meV per spin above this order, with the structure held.", "In the model this order is stable against every small turn, so no spiral, canting or other order lies lower.", "In a classical Monte Carlo (UppASD) it orders at 1.1 K, against 1.8 K in mean field. The order's stiffness depends on distant couplings, which stand in for all longer ones, so the Monte Carlo's figure is rough. The Curie–Weiss temperature is −2.3 K for these classical spins.", "Magnons, by UppASD's linear spin-wave theory without anisotropy: their band is 1.1 meV wide, and long waves travel at 1.0 km/s in the fastest direction and 0.32 in the slowest. But the long waves depend too much on distant couplings for that to be given as a value."]}, "run_times": {"this_property": ["r²SCAN+rVV10 single point, 15 runs (spin-polarised): from 16 s (16 atoms, 24 k-points) to 57 s (32 atoms, 12 k-points) on 16 vCPUs (Intel Xeon), summing to 8.0 min.", "UppASD, classical Heisenberg Monte Carlo temperature scan with the model's ground state and spin waves (2 spins and 14 couplings per cell, supercells of some thousands of spins): 18 s on 16 vCPUs (AMD EPYC).", "Together these used 2.2 vCPU-hours."]}}